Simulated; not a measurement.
{"formula": "Cs2HgSb4S8", "space_group": "P-1", "property": "orbital make-up of the electronic states", "method": {"name": "r²SCAN+rVV10, with Löwdin's projections of the states", "program": "our DFT code", "known_error": "In our tests on 61 crystals, our DFT code and VASP agreed within 0.05 eV on a centre and 1 point on a share nine times in ten, but another choice of orbitals often changes a share by 10 to 60% of itself, and typically moves a centre by 0.1 eV, or by 0.3 for an early metal's d and 0.7 for a metal's p."}, "notes": ["Our DFT code projects the states on free atoms' orbitals, made orthogonal by Löwdin's method, and our own script averages over energy, so counts and shares are approximate.", "A shell's centre is the mean energy of the middle 80% of its filled states, over all its element's atoms, and its marks are the means around their 10% and 90% points. Its count includes its share of the bonds, so a formally empty shell has one too.", "Energies are from the valence-band top, and states are counted down to −17 eV. A shell may have gaps between its marks, so its centre is a mean and needn't be a level. Weight in a distant band can pull a mark far out, and the centre too.", "The shares of the highest filled and the lowest empty state are means over any states that are degenerate with them. Those within 0.3 eV can differ, since a flatter band nearby can outweigh that state.", "The rest of the states lies in shells that aren't named, such as most elements' outer s, or in no orbital, as between the atoms. Most metals' empty p shells aren't projected on, so their neighbours' counts and shares take in part of that weight.", "The empty d shell of Cs isn't projected on, so the other atoms' shares take in part of that weight.", "These states are calculated without spin–orbit coupling, which would split Cs 5p, Hg 5d and Sb 5p.", "The remaining notes are on the crystal's structure and ground state.", "The gap in r²SCAN+rVV10 is typically 20 to 30% too narrow, by our tests."], "values": {"filled_shells": {"Cs 5p": {"electrons_per_atom": 6.0, "centre_eV": -7.66, "lower_mark_eV": -7.9, "upper_mark_eV": -7.3}, "Hg 5d": {"electrons_per_atom": 9.9, "centre_eV": -6.18, "lower_mark_eV": -6.7, "upper_mark_eV": -5.0}, "Sb 5s": {"electrons_per_atom": 1.8, "centre_eV": -8.25, "lower_mark_eV": -13.6, "upper_mark_eV": -1.6}, "Sb 5p": {"electrons_per_atom": 2.5, "centre_eV": null, "lower_mark_eV": null, "upper_mark_eV": -1.2}, "S 3p": {"electrons_per_atom": 4.7, "centre_eV": -2.1, "lower_mark_eV": -5.5, "upper_mark_eV": -0.5}}, "shares_within_0.3_eV_of_the_valence_band_top_percent": {"S 3p": 77, "Sb 5p": 9, "Sb 5s": 8, "Hg 5d": 2, "the rest": 3}, "shares_within_0.3_eV_of_the_conduction_band_bottom_percent": {"Sb 5p": 41, "S 3p": 33, "Sb 5s": 6, "the rest": 20}, "shares_of_the_highest_filled_state_percent": {"S 3p": 82, "Sb 5p": 7, "Hg 5d": 4, "Sb 5s": 4, "the rest": 3}, "shares_of_the_lowest_empty_state_percent": {"Sb 5p": 39, "S 3p": 36, "Sb 5s": 8, "the rest": 16}}, "structure": {"cell": {"a": 7.397, "b": 10.677, "c": 11.761, "alpha": 99.04, "beta": 92.97, "gamma": 92.27}, "sites": [["Cs", "2i", 0.2286, 0.3979, 0.379], ["Cs", "2i", 0.245, 0.9758, 0.6168], ["Hg", "2i", 0.3093, 0.3398, 0.7213], ["Sb", "2i", 0.0966, 0.3271, 0.9943], ["Sb", "2i", 0.2085, 0.7567, 0.2803], ["Sb", "2i", 0.2904, 0.0387, 0.109], ["Sb", "2i", 0.3946, 0.67, 0.9442], ["S", "2i", 0.0117, 0.2565, 0.5808], ["S", "2i", 0.0321, 0.1765, 0.1305], ["S", "2i", 0.1749, 0.5396, 0.8054], ["S", "2i", 0.2437, 0.9921, 0.307], ["S", "2i", 0.2923, 0.1846, 0.883], ["S", "2i", 0.3468, 0.4651, 0.1075], ["S", "2i", 0.4569, 0.7228, 0.4146], ["S", "2i", 0.4734, 0.8067, 0.7981]], "relaxed_in": "r²SCAN+rVV10", "starting_structure": "a measured one from the Crystallography Open Database"}, "ground_state": {"method": "r²SCAN+rVV10", "program": "our DFT code", "energy_above_hull_meV_per_atom": 5, "magnetic_order": "none"}, "notes_on_the_results": {"notes": ["Part of Sb 5p lies far down, among the s bands, which pull its lower mark down to −11.8 eV, and can pull its centre too, which comes out at −4.01 eV, so neither is given as a value.", "The highest energy at which Cs 5p holds most of the states is −7.39 eV, with no empty range between that and the next filled states."]}, "run_times": {"this_property": ["Our DFT code, r²SCAN+rVV10 single point with density of states (30 atoms, 36 k-points, 240-point k-mesh for the density of states): 3.0 min on 16 vCPUs (AMD EPYC)."]}}